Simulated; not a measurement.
{"formula": "RaCuCmO2(BO3)", "space_group": "P4bm", "property": "refractive index and optical absorption", "method": {"name": "r²SCAN by independent particles, moved to HSE06's gap, without excitons, local fields, phonons or spin–orbit coupling", "program": "dft", "known_error": "We have no test on magnets, and in our tests on 54 other crystals with direct gaps over 1.2 eV, it missed the refractive index measured below the gap by 3% on average."}, "notes": ["Spin–orbit coupling, which is left out, may change the gap and this spectrum.", "The onsets share the error of HSE06's gap. We have no test on such magnets, and in our tests on four magnetic dioxides of actinides HSE06 missed the measured gap by 0.3 eV on average.", "The remaining notes are on the crystal's structure and ground state.", "Nearly all the compounds of Cm and Ra from which the hull is built are copies of like elements' compounds, so a missing competing phase is likelier than usual.", "r²SCAN can choose the wrong magnetic order, or give one to a crystal that really has none."], "caution": "Some of these results are doubtful; see the notes after them.", "structure": {"cell": {"a": 5.544, "c": 7.642}, "sites": [["Ra", "2a", 0, 0, 0], ["Cu", "2b", 0.5, 0, 0.2847], ["Cm", "2a", 0, 0, 0.496], ["B", "2b", 0.5, 0, 0.7527], ["O", "2b", 0.5, 0, 0.9338], ["O", "4c", 0.1545, 0.6545, 0.6655], ["O", "4c", 0.2531, 0.7531, 0.296]], "relaxed_in": "r²SCAN", "starting_structure": "a guess, made by putting other elements into another crystal's structure, with its cell estimated from like compounds, by learned potentials and a fit to DFT's volumes"}, "values": {"refractive_index_at_long_wavelengths": 2.08, "electronic_permittivity": 4.33, "refractive_index_at_589_nm": 2.18, "refractive_index_at_589_nm_by_polarisation": {"across c": 2.29, "along c": 1.92}, "birefringence_at_long_wavelengths": 0.272, "birefringence_at_589_nm": 0.381, "abbe_number": 12, "onset_of_direct_absorption_at_1_per_μm_eV": 3.43, "onset_above_band_gap_eV": 0.74, "onset_of_direct_absorption_at_10_per_μm_eV": 3.52, "direct_absorption_at_589_nm_per_μm": 0, "efficiency_of_an_ideal_solar_cell_0.5_μm_thick_by_direct_absorption_percent": 1.5}, "ground_state": {"method": "r²SCAN", "program": "dft", "energy_above_hull_meV_per_atom": 0, "magnetic_order": "antiferromagnetic"}, "notes_on_the_results": {"notes": ["Every transition is moved up by 2.28 eV, which makes the least direct gap 3.24 eV, as in HSE06. The band gap in HSE06 is 2.69 eV, and without phonons nothing is absorbed between the two.", "The transition across r²SCAN's least direct gap, at A, is forbidden or nearly so: its Kane energy 2|p|²/m is under 0.01 eV. No transition at that point up to 3.0 eV higher has a mean Kane energy of 1 eV.", "Some polarisation reaches 1 per μm at 3.41 eV, and at 4.70 eV all of them do, a spread of 1.29 eV. By axis, it is first reached at 3.41 eV across c and 4.70 eV along c.", "Up to 10 eV, the mean ε₂, smoothed by 0.1 eV, has a peak of 7.3 at 3.6 eV.", "Sunlight (AM1.5G) offers 4.1 mA/cm² above the band gap of 2.69 eV, of which a film 500 nm thick on a mirror, with no reflection at its front, absorbs 0.7 by direct transitions. With only the radiative loss of a perfect absorber with that gap, a film's efficiency would be 1.5%. With so indirect a gap a real film also absorbs with a phonon's help, as silicon does, and could be far more efficient. That is as uncertain as the absorption near the edge.", "The shift exceeds the gap that it corrects, so the strength of the absorption near the edge is uncertain. Where that absorption is strong, the index is uncertain too, even at long wavelengths. In a magnet one shift for all transitions is crude, and those within an ion's own shell, which colour many such crystals, are missing. Local fields, which are strong in a molecule or a molecular ion, would lower the index most along its bonds, and can halve the birefringence. With Cm, spin–orbit coupling could lower the edge by anything from almost nothing to about 1.2 eV, and no value from this spectrum is corrected for that. If p, d or f levels of Cm form a band edge, spin–orbit coupling mixes them, which can brighten a weak or forbidden transition, though not one that parity forbids, and can shrink the spread between polarisations. r²SCAN misplaces the f levels of Cm, so the transitions from or to them are unreliable.", "The order of its spins splits polarisations that the given structure makes alike, so the spread of the onsets is unsure, and the birefringence may owe something to that order.", "The remaining notes are on the crystal's structure and ground state.", "Without a U, the gap in r²SCAN of a compound with moments on an open d shell can be several times too narrow."]}, "run_times": {"this_property": ["HSE06 single point (18 atoms, 32 k-points, spin-polarised): 4.6 min on 16 vCPUs (Intel Xeon).", "r²SCAN single point with independent-particle optics, 2 runs (18 atoms, 245 k-points, spin-polarised): 3.6 min (1 k-point for the optics, 58 empty bands) and 35 min (86 empty bands, k·p interpolation between the k-points) on 16 vCPUs (Intel Xeon).", "Together these used 12 vCPU-hours."]}}